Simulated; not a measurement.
{"formula": "IrB", "space_group": "Cmcm", "property": "pair of antisites", "of": {"defect": "B and Ir on each other's sites", "charge": 0}, "method": {"name": "r²SCAN supercell, relaxed in a fixed cell", "program": "dft", "known_error": "It wasn't checked against measurement; in our tests larger cells changed it by up to 0.52 eV, and may change it by more where the two atoms aren't neighbours or leave their sites."}, "notes": ["The values leave out spin–orbit coupling."], "caution": "The crystal's structure or ground state is in some doubt; see the notes after the results.", "values": {"energy_to_exchange_two_nearby_atoms_eV": null}, "structure": {"cell": {"a": 3.984, "b": 5.853, "c": 3.944}, "sites": [["Ir", "4c", 0, 0.2466, 0.25], ["B", "4c", 0, 0.6057, 0.25]], "relaxed_in": "r²SCAN", "starting_structure": "a calculated one from the Open Quantum Materials Database"}, "ground_state": {"method": "r²SCAN", "program": "dft", "energy_above_hull_meV_per_atom": 0, "magnetic_order": "none"}, "notes_on_the_results": {"notes": ["Its energy isn't settled. A pair that lies 0.46 eV above the cheapest fails a check. It seems to shift the Fermi level of so small a supercell, which can make its energy far too high. In a supercell of 64 atoms that repeats every 9.8 Å, the calculation gave 5.54 eV for the exchange of B–Ir (2.10 Å). A lone swap's energy in this crystal may be very different, so nothing here counts as a value. B–Ir (2.15 Å) doesn't count, since on relaxing one of the two atoms goes back to its own site. But the exchange of B–Ir (2.15 Å) then leaves another defect, with an atom of B 1.5 Å from the nearest B site. That takes only about 3.6 eV, on the relaxation's k-points and with no further check, so the crystal may disorder more easily than its swap suggests.", "The remaining notes are on the crystal's structure and ground state.", "Learned potentials relaxed some other structures of this formula and put them higher, and DFT didn't calculate them, so one may still be lower."]}, "run_times": {"this_property": ["The learned potential PET-OMat, relaxations of a supercell with an antisite pair, 2 runs (64 atoms, 2 defect positions): 48 to 58 s each on 16 vCPUs.", "r²SCAN relaxation in a fixed cell, 5 runs (64 atoms, 3×3×3 k-mesh): from 33 s (5 steps) to 86 s (12 steps) on 16 vCPUs (AMD EPYC), summing to 5.3 min.", "r²SCAN single point, 8 runs (64 atoms): from 62 s (3×3×3 k-mesh, spin-polarised) to 3.1 min (192 k-points) on 16 vCPUs (AMD EPYC), summing to 12 min.", "r²SCAN single point, 2 runs (4 atoms): 5 s (432 k-points) and 13 s (3,072 k-points) on 4 vCPUs (AMD EPYC).", "Together these used 5.0 vCPU-hours.", "Its runs, timed or not, include those on the perfect crystal."]}}